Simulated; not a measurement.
{"formula": "C22H32S4", "space_group": "P-1", "property": "effective masses", "method": {"name": "r²SCAN+rVV10 without spin–orbit coupling or phonons, as the bare bands' conductivity masses, averaged over each edge's carriers at 300 K", "program": "The DFT code and BoltzTraP2 26.3.1", "known_error": "We have no test on crystals of molecules or on bands as narrow as its electrons', whose masses depend strongly on the functional, and whose real carriers often hop as small polarons."}, "notes": ["A carrier's mass is the harmonic mean over directions.", "The distance to the next band is the least at one k-point, among the states within 0.1 eV of the edge.", "A density-of-states mass gives the effective density of states at 300 K, and can lie under the conductivity mass where a band isn't parabolic.", "Values are capped at 50 mₑ. A heavier mass is only rough, and the interpolation's noise can make it far too light.", "Coordinates of k are in the reciprocal axes of the conventional cell."], "caution": "The crystal's structure or ground state is in some doubt; see the notes after the results.", "structure": {"cell": {"a": 5.965, "b": 6.225, "c": 14.452, "alpha": 93.24, "beta": 91.42, "gamma": 108.83}, "sites": [["C", "2i", 0.0223, 0.3506, 0.3697], ["C", "2i", 0.0602, 0.3418, 0.6951], ["C", "2i", 0.0938, 0.5775, 0.3677], ["C", "2i", 0.1926, 0.7655, 0.6915], ["C", "2i", 0.1994, 0.6129, 0.8925], ["C", "2i", 0.2719, 0.5634, 0.7211], ["C", "2i", 0.2734, 0.1297, 0.0764], ["C", "2i", 0.3771, 0.5891, 0.8213], ["C", "2i", 0.4039, 0.4925, 0.4726], ["C", "2i", 0.3995, 0.1974, 0.1717], ["C", "2i", 0.4472, 0.3779, 0.838], ["H", "2i", 0.0362, 0.7332, 0.2445], ["H", "2i", 0.0297, 0.4756, 0.8818], ["H", "2i", 0.1215, 0.2109, 0.6609], ["H", "2i", 0.1484, 0.8603, 0.7507], ["H", "2i", 0.1144, 0.9813, 0.0797], ["H", "2i", 0.1647, 0.7743, 0.8893], ["H", "2i", 0.2168, 0.265, 0.0492], ["H", "2i", 0.3314, 0.8883, 0.6556], ["H", "2i", 0.2661, 0.6068, 0.963], ["H", "2i", 0.2912, 0.2251, 0.8367], ["H", "2i", 0.2758, 0.2262, 0.2221], ["H", "2i", 0.3854, 0.084, 0.0255], ["H", "2i", 0.4141, 0.5567, 0.676], ["H", "2i", 0.4363, 0.6489, 0.2157], ["H", "2i", 0.4489, 0.0535, 0.1948], ["H", "2i", 0.4609, 0.6061, 0.0944], ["S", "2i", 0.1901, 0.2295, 0.4363], ["S", "2i", 0.3502, 0.7343, 0.4323]], "relaxed_in": "r²SCAN+rVV10", "starting_structure": "a measured one from the Crystallography Open Database"}, "values": {"electron_mass_mₑ": 4.9, "electron_masses_by_direction_mₑ": {"at 13° from the normal to the ac plane": 2.3, "at 12° from a": 5.3, "normal to the ab plane": "over 50"}, "electron_density_of_states_mass_mₑ": 4.1, "effective_density_of_conduction_states_at_300_K_per_cm3": 2.1e+20, "conduction_bottom_at": "zone-boundary point k = (0.5, 0, 0)", "distance_to_the_next_conduction_band_eV": 0.64, "hole_mass_mₑ": 2.0, "hole_masses_by_direction_mₑ": {"at 5° from the normal to the bc plane": 0.74, "at 5° from b": 6.1, "normal to the ab plane": "over 50"}, "hole_density_of_states_mass_mₑ": 4.3, "effective_density_of_valence_states_at_300_K_per_cm3": 2.2e+20, "valence_top_at": "zone-boundary point k = (0, 0, 0.5)", "distance_to_the_next_valence_band_eV": 1.5}, "ground_state": {"method": "r²SCAN+rVV10", "program": "dft", "energy_above_hull_meV_per_atom": 104, "magnetic_order": "none"}, "notes_on_the_results": {"notes": ["Electrons, whose edge lies at the zone-boundary point k = (0.5, 0, 0): 2.34 mₑ at 13° from the normal to the ac plane, 5.31 at 12° from a and 2600 normal to the ab plane, with a harmonic mean of 4.87. Their density-of-states mass, with all bands and valleys, is 4.09 mₑ. At the edge's own wavevector, the next band lies 1.05 eV higher. Among the states within 0.1 eV of the edge, that vertical distance falls to about 0.64 eV.", "Holes, whose edge lies at the zone-boundary point k = (0, 0, 0.5): 0.74 mₑ at 5° from the normal to the bc plane, 6.10 at 5° from b and 37000 normal to the ab plane, with a harmonic mean of 1.97. Their density-of-states mass, with all bands and valleys, is 4.27 mₑ. At the edge's own wavevector, the next band lies 1.58 eV lower. Among the states within 0.1 eV of the edge, that vertical distance falls to about 1.50 eV.", "The remaining notes are on the crystal's structure and ground state.", "Its volume ends 7% smaller than in the measured structure from which it began. The calculation leaves out thermal and zero-point expansion.", "In our tests on crystals of molecules, so narrow a gap in r²SCAN+rVV10 was typically 25 to 40% narrower than HSE06's, which may itself be too narrow."]}, "run_times": {"this_property": ["r²SCAN+rVV10 single point with band energies, 6 runs (58 atoms, 24 k-points): from 10 s (bands at 1 k-point) to 62 s (bands at 320 k-points) on 16 vCPUs (Intel Xeon), summing to 3.7 min.", "BoltzTraP2, band interpolation and Boltzmann transport (58 atoms, 2 bands, 589 irreducible k-points): 5 s on 4 vCPUs (AMD EPYC).", "Together these used 60 vCPU-minutes."]}}